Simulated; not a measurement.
{"formula": "TlNbV2O8", "space_group": "Pnma", "property": "effective masses", "method": {"name": "r²SCAN without spin–orbit coupling or phonons, as the bare bands' conductivity masses, averaged over each edge's carriers at 300 K", "program": "The DFT code and BoltzTraP2 26.3.1", "known_error": "We have no test on bands as narrow as its holes', whose masses depend strongly on the functional, and whose real carriers often hop as small polarons, while in our tests the electrons' masses of 12 semiconductors were 8% off HSE06's."}, "notes": ["A carrier's mass is the harmonic mean over directions.", "The distance to the next band is the least at one k-point, among the states within 0.1 eV of the edge.", "Coordinates of k are in the reciprocal axes of the conventional cell.", "The remaining notes are on the crystal's structure and ground state.", "In our tests on thirteen oxides of pentavalent V, the gap in r²SCAN was from 13% narrower than the measured one to 30% wider, and more often wider."], "structure": {"cell": {"a": 14.989, "b": 5.604, "c": 8.98}, "sites": [["Tl", "4c", 0.0971, 0.25, 0.0611], ["Nb", "4c", 0.1593, 0.25, 0.5038], ["V", "4c", 0.339, 0.25, 0.2537], ["V", "4c", 0.4386, 0.25, 0.8153], ["O", "4c", 0.0356, 0.25, 0.5822], ["O", "4c", 0.2805, 0.25, 0.4227], ["O", "4c", 0.445, 0.25, 0.2865], ["O", "4c", 0.4597, 0.25, 0.6367], ["O", "8d", 0.1237, 0.0043, 0.357], ["O", "8d", 0.1893, 0.0013, 0.6505]], "relaxed_in": "r²SCAN", "starting_structure": "a calculated one from the Materials Project"}, "values": {"electron_mass_mₑ": 2.5, "electron_masses_by_direction_mₑ": {"along b": 1.2, "along c": 3.1, "along a": 17}, "electron_density_of_states_mass_mₑ": 6.2, "effective_density_of_conduction_states_at_300_K_per_cm3": 3.9e+20, "conduction_bottom_at": "near k = (0, 0.24, 0)", "distance_to_the_next_conduction_band_eV": 0.0, "hole_mass_mₑ": 7.8, "hole_masses_by_direction_mₑ": {"along a": 5.9, "along c": 8.5, "along b": 10}, "hole_density_of_states_mass_mₑ": 9.9, "effective_density_of_valence_states_at_300_K_per_cm3": 7.9e+20, "valence_top_at": "Γ", "distance_to_the_next_valence_band_eV": 0.0}, "ground_state": {"method": "r²SCAN", "program": "dft", "energy_above_hull_meV_per_atom": 0, "magnetic_order": "none"}, "run_times": {"this_property": ["r²SCAN single point with band energies, 6 runs (48 atoms, 12 k-points): from 18 s (bands at 22 k-points) to 2.7 min (bands at 320 k-points) on 16 vCPUs (AMD EPYC), summing to 8.7 min.", "r²SCAN single point with band energies (48 atoms, 12 k-points, bands at 2 k-points): 23 s on 4 vCPUs (AMD EPYC).", "BoltzTraP2, band interpolation and Boltzmann transport (48 atoms, 22 bands, 500 irreducible k-points): 12 s on 4 vCPUs (AMD EPYC).", "Together these used 2.4 vCPU-hours."]}}